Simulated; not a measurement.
{"formula": "BaSr(SO3)2", "space_group": "C2/c", "property": "relaxed structure and formation energy", "method": {"name": "r²SCAN", "program": "dft", "known_error": "On oxides and halides in our tests, it missed measured formation enthalpies by 0.07 eV per atom and volumes by 1% on average. Its competing phases and elements may have used any of our builds. Put on one zero, their energies agreed within 0.13 meV per atom in nine of ten, but about one magnetic run in fifty ended in another state."}, "notes": ["A learned potential took the relaxation's first steps, and DFT finished it. No distortion of lower symmetry was looked for, except any that an order of spins or orbitals brings, so the crystal may be unstable against one.", "The hull is built from a list of measured and predicted phases of these elements, in the same method. Most of those were relaxed by a learned potential and then loosely by DFT, which in a few left the potential's cell as it was.", "A label such as O1 counts that element's sites, in the structure's order.", "Our list of phases has no other structure of this formula, so none was compared.", "The gap in r²SCAN is typically 20 to 30% too narrow, by our tests."], "structure": {"cell": {"a": 8.63, "b": 10.676, "c": 7.263, "beta": 108.18}, "sites": [["Ba", "4e", 0, 0.1485, 0.25], ["Sr", "4e", 0, 0.5678, 0.25], ["S", "8f", 0.2079, 0.1349, 0.7883], ["O", "8f", 0.1063, 0.3725, 0.1031], ["O", "8f", 0.186, 0.0361, 0.6285], ["O", "8f", 0.1852, 0.2614, 0.685]], "relaxed_in": "r²SCAN", "before_relaxation": {"source": "a calculated one from the Alexandria database", "space_group": "C2/c", "cell": {"a": 8.803, "b": 10.774, "c": 7.434, "beta": 109.22}, "sites": [["Ba", "4e", 0, 0.1493, 0.25], ["Sr", "4e", 0, 0.5699, 0.25], ["S", "8f", 0.21, 0.1335, 0.7884], ["O", "8f", 0.1044, 0.3753, 0.1042], ["O", "8f", 0.1836, 0.0358, 0.6284], ["O", "8f", 0.1874, 0.2608, 0.6887]]}}, "values": {"formation_energy_eV_per_atom": -2.324, "energy_above_hull_meV_per_atom": 121, "cohesive_energy_eV_per_atom": 5.0, "band_gap_eV": 4.92, "gap_is_direct": false, "least_direct_gap_eV": 4.96, "density_g_per_cm3": 4.02, "volume_Å3_per_atom": 15.89, "magnetic_order": "none", "dimensions_of_bonding": 3, "is_polar": false, "nearest_neighbours_Å": {"S–O": 1.53, "Sr–O": 2.52, "Ba–O": 2.78}, "neighbours": {"Ba": "10 O at 2.78 to 3.29 Å", "Sr": "8 O at 2.52 to 2.80 Å", "S": "3 O (1 at 1.53, 1 at 1.54 and 1 at 1.55 Å)", "O1": "1 S at 1.55 Å, 2 Sr at 2.52 and 2.63 Å and 1 Ba at 2.88 Å", "O2": "1 S at 1.54 Å, 1 Sr at 2.80 Å and 2 Ba at 2.85 and 2.97 Å", "O3": "1 S at 1.53 Å, 1 Sr at 2.56 Å and 2 Ba at 2.78 and 3.29 Å"}, "shortest_distances_of_other_pairs_Å": {"Ba–S": 3.48, "Sr–Sr": 3.91}, "lowest_mixture_of_other_formulas": [{"formula": "BaSO4", "space_group": "Pnma", "share_of_atoms": 0.6, "formation_energy_eV_per_atom": -2.453, "structure_is_from": "the Materials Project"}, {"formula": "SrSO4", "space_group": "Pnma", "share_of_atoms": 0.3, "formation_energy_eV_per_atom": -2.422, "structure_is_from": "the Materials Project"}, {"formula": "SrS", "space_group": "Fm-3m", "share_of_atoms": 0.1, "formation_energy_eV_per_atom": -2.464, "structure_is_from": "the Materials Project"}], "energy_above_that_mixture_meV_per_atom": 121}, "notes_on_the_results": {"notes": ["Through its 10 O, Ba shares edges with 4 Ba, 5 Sr and 4 S, and corners with 2 Sr and 2 S. Through its 8 O, Sr shares edges with 5 Ba, 2 Sr and 2 S, and corners with 2 Ba and 4 S. Through its 3 O, S shares edges with 2 Ba and 1 Sr, and corners with 1 Ba and 2 Sr.", "The formation energy is relative to bcc Ba, fcc Sr (ferromagnetic in r²SCAN, unlike the real metal; the moments lower that metal by about 8 meV per Sr atom), orthorhombic S₈ and O₂ molecules.", "No moments survive from a start with parallel spins.", "The band gap is indirect, from the zone-boundary point k = (0, 1, 0) to the zone-boundary point k = (0.5, 0.5, −0.5). The least direct gap lies at the zone-boundary point k = (0, 1, 0). Here k is in the reciprocal axes of the conventional cell."]}, "run_times": {"relaxation_and_ground_state": ["The learned potential PET-MAD, first guess at the structure, which DFT may not use (20 atoms): 11 s on 4 vCPUs (Intel Xeon).", "r²SCAN single point (20 atoms, 36 k-points, spin-polarised): 22 s on 4 vCPUs (AMD EPYC).", "r²SCAN single point (20 atoms, 128 k-points): 10 s on 16 vCPUs (AMD EPYC).", "r²SCAN relaxation (20 atoms, 36 k-points, 6 steps): 10 s on 16 vCPUs (AMD EPYC).", "r²SCAN single point with band energies, 2 runs (20 atoms, 36 k-points): 9 s (bands at 41 k-points) and 12 s (bands at 72 k-points) on 16 vCPUs (AMD EPYC).", "Together these used 13 vCPU-minutes."]}}